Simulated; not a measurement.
{"formula": "Ag3InTiTe4", "space_group": "P-43m", "property": "relaxed structure and formation energy", "method": {"name": "r²SCAN+rVV10", "program": "dft"}, "notes": ["A learned potential took the relaxation's first steps, and DFT finished it. No distortion of lower symmetry was looked for, except any that an order of spins or orbitals brings, so the crystal may be unstable against one.", "The values with spin–orbit coupling rest on a further run, with no atom moved. All the others leave it out.", "The hull is built from a list of measured and predicted phases of these elements, in the same method. Most of those were relaxed by a learned potential and then loosely by DFT, which in a few left the potential's cell as it was.", "In our tests the cohesive energies of 22 transition metals missed by 0.4 eV per atom on average, and a compound carries its elements' errors in proportion.", "Our list of phases has no other structure of this formula, so none was compared.", "r²SCAN+rVV10 puts Cu's and Ag's filled d levels too high, so such a compound's gap is typically 0.6 to 1.1 eV too narrow, and can close.", "With spin–orbit coupling a gap in r²SCAN+rVV10 is usually too narrow, so it needn't be nearer the real one than the gap without."], "structure": {"cell": {"a": 6.628}, "sites": [["Ag", "3c", 0, 0.5, 0.5], ["In", "1a", 0, 0, 0], ["Ti", "1b", 0.5, 0.5, 0.5], ["Te", "4e", 0.2698, 0.2698, 0.2698]], "relaxed_in": "r²SCAN+rVV10", "before_relaxation": {"source": "a calculated one from the Open Quantum Materials Database", "space_group": "P-43m", "cell": {"a": 6.681}, "sites": [["Ag", "3c", 0, 0.5, 0.5], ["In", "1a", 0, 0, 0], ["Ti", "1b", 0.5, 0.5, 0.5], ["Te", "4e", 0.2708, 0.2708, 0.2708]]}}, "values": {"formation_energy_eV_per_atom": -0.272, "energy_above_hull_meV_per_atom": 150, "cohesive_energy_eV_per_atom": 3.28, "band_gap_eV": 1.31, "gap_is_direct": false, "least_direct_gap_eV": 1.41, "density_g_per_cm3": 5.68, "volume_Å3_per_atom": 32.35, "magnetic_order": "none", "formation_energy_with_spin_orbit_eV_per_atom": -0.264, "band_gap_with_spin_orbit_eV": 1.2, "least_direct_gap_with_spin_orbit_eV": 1.37, "dimensions_of_bonding": 3, "is_polar": false, "nearest_neighbours_Å": {"Ti–Te": 2.64, "Ag–Te": 2.8, "In–Te": 3.1}, "neighbours": {"Ag": "4 Te at 2.80 Å and 2 Ti at 3.31 Å [AgTe₄ tetrahedron, angles 101 to 114°]", "In": "4 Te at 3.10 Å [InTe₄ tetrahedron]", "Ti": "4 Te at 2.64 Å and 6 Ag at 3.31 Å [TiTe₄ tetrahedron]", "Te": "1 Ti at 2.64 Å, 3 Ag at 2.80 Å and 1 In at 3.10 Å"}, "lowest_mixture_of_other_formulas": [{"formula": "AgInTe2", "space_group": "I-42d", "share_of_atoms": 0.444, "formation_energy_eV_per_atom": -0.325, "structure_is_from": "the Materials Project"}, {"formula": "TiTe2", "space_group": "P-3m1", "share_of_atoms": 0.333, "formation_energy_eV_per_atom": -0.83, "structure_is_from": "the Materials Project"}, {"formula": "Ag", "share_of_atoms": 0.222}], "energy_above_that_mixture_meV_per_atom": 150}, "notes_on_the_results": {"notes": ["Through its 4 Te, Ag shares edges with 2 Ti, and corners with 8 Ag (Ag–Te–Ag 113°) and 4 In. Through its 4 Te, In shares corners with 12 Ag and 4 Ti. Through its 4 Te, Ti shares edges with 6 Ag, and corners with 4 In.", "The formation energy is relative to fcc Ag, fcc In, ω-Ti (lower in r²SCAN+rVV10 than its usual form) and trigonal Te.", "No moments survive from a start with parallel spins.", "The band gap is indirect, from R to X. The least direct gap lies at a point near k = (0.5, 0.12, 0.02). Here k is in the reciprocal axes of the conventional cell."], "on_the_method": {"known_error": "On compounds with a large volume per atom in our tests, it missed measured formation enthalpies by 0.06 eV per atom and volumes by 1.7% on average. Its competing phases and elements may have used any of our builds. Put on one zero, their energies agreed within 0.13 meV per atom in nine of ten, but about one magnetic run in fifty ended in another state."}}, "run_times": {"relaxation_and_ground_state": ["The learned potential PET-MAD, first guess at the structure, which DFT may not use (9 atoms): 11 s on 4 vCPUs (AMD EPYC).", "r²SCAN+rVV10 single point, 3 runs (9 atoms): from 7 s (3×3×3 k-mesh) to 14 s (32 k-points, spin-polarised) on 4 vCPUs (AMD EPYC), summing to 33 s.", "r²SCAN+rVV10 relaxation (9 atoms, 32 k-points, 4 steps): 15 s on 4 vCPUs (AMD EPYC).", "r²SCAN+rVV10 single point with band energies, 4 runs (9 atoms, 32 k-points): from 10 s (bands at 6 k-points) to 15 s (bands at 19 k-points) on 4 vCPUs (AMD EPYC), summing to 51 s.", "r²SCAN+rVV10+SOC single point with band energies, 2 runs (9 atoms, 3×3×3 k-mesh): 9 s (with a search for the band edges over many further k-points) and 12 s (bands at 11 k-points) on 16 vCPUs (AMD EPYC).", "Together these used 13 vCPU-minutes."]}}